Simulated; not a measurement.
{"molecule": "IrCp", "what": "How (cyclopentadienyl)iridium ionises, takes up an electron and breaks into ions, in the gas", "formula": "C5H5Ir", "ligands": {"Cp": "cyclopentadienyl"}, "about": "Each species is calculated as one molecule in vacuum, in its lowest form found. Molecules are chosen to fill series, and some have never been made.", "series": ["The ions of MCp, in the gas", "The ions of IrX, in the gas", "The ions of IrCp(C2H4)ₙ, in the gas", "The ions of IrCp(CO)ₙ, in the gas", "Ions by the loss of Cp from MCp, in the gas", "Ions by the loss of X from IrX, in the gas", "Ions by the loss of Cp from IrCp(C2H4)ₙ, in the gas", "Ions by the loss of Cp from IrCp(CO)ₙ, in the gas"], "method": {"program": "PySCF 2.15.1, with density fitting. Our own code converges most of its orbitals, by direct minimisation, moves the atoms, and does some of its sums in a faster order.", "structures": "Relaxed in ωB97X-D3(BJ) and def2-TZVP (def2-SVP on C and H past 12 atoms), with core potentials beyond Kr, and with diffuse s and p functions for an anion. Differences of its forces gave the harmonic vibrations. Hirshfeld's charges and spins rest on spherical, spin-restricted Hartree–Fock atoms in their ground configurations, with fractional fillings.", "search": "A neutral's shapes, conformers and spins were searched with the learned potential OrbMol-v2, and then with DFT. Each ion was relaxed in its likely spins, first in def2-SVP, from the neutral's structure, from forms that the potential proposed and, with up to 8 atoms, from stretched and bent ones. It's the lowest form that any start reached, even if its bonds changed. Other isomers weren't searched for, and may lie lower.", "energies": "Differences of single points on those structures, with all electrons and scalar relativity (X2C), in x2c-TZVPPall with diffuse s, p and d functions (on H, x2c-TZVPall with a diffuse s). Each electronic state is the lowest found in ωB97X-D3(BJ), and the other methods start from it. Open shells are unrestricted, and so is a singlet where that was found to lower it. The main method is ωB97M-V, whose VV10 term is added after convergence, and B2GP-PLYP is a double hybrid. Each species has the spin that is lowest in ωB97M-V, unless all three other functionals put another lower. PBE0, and r²SCAN more so, tend to spread a hole or an extra electron too widely, which makes such ions too stable. An anion counts only if it holds its electron, in ωB97M-V and at its own structure, since the energy of one that doesn't depends on the basis.", "CCSD(T)": "On BHandHLYP's determinant of the same state, in x2c-QZVPPall with diffuse s to f functions (on H, x2c-TZVPPall with diffuse s and p). The empty orbitals are cut to the natural ones with fillings over about 10⁻⁴, and MP2 adds the rest. The valence is correlated, with the outer core of groups 1 to 12 and the filled d shell of groups 13 and 14. It isn't extrapolated to a complete basis.", "shared_terms": "Every method's value includes the same spin–orbit shift, from two-component X2C with Boettger's screening, in a split-valence basis, with 30% exact and 70% non-collinear Slater exchange, whose spin part is scaled where a transition metal's spin would otherwise change. In tests that scaling itself lowered a state by up to 0.14 eV (2% of an ionisation energy), and which states had it isn't recorded. The shift can also miss much of a degenerate level's lowering, which matters most in small radicals of heavy metals. Adiabatic values and thresholds are for 0 K, with the same unscaled zero-point energies. Vertical ones have none. An affinity is positive where the anion lies below the neutral.", "neutrals_whose_search_was_refined_in_PBE0-D3(BJ)_in_dft": ["IrCp", "Cp"]}, "checks_against_measurements": ["On 24 measured vertical ionisation energies of transition metals' compounds (d⁰ and d¹⁰ halides and oxides, metallocenes and two carbonyls), ωB97M-V is off by a mean of 0.22 eV (2.3%), which passes the limit of 5% that was set beforehand, as do its trends. It had no case like this one, so this counts as unchecked.", "On 23 measured adiabatic ionisation energies of transition metals' compounds (small oxides, carbonyls, Cp compounds and three monofluorides), ωB97M-V is off by a mean of 0.22 eV (2.9%), which passes the limit of 5% that was set beforehand, as do its trends. It had no case like this one, so this counts as unchecked.", "On 36 measured adiabatic electron affinities of transition metals' compounds (mostly oxides and carbonyls, with only two halides), ωB97M-V is off by a mean of 0.20 eV (9.8%), which passes the limit of 12% that was set beforehand, as do its trends. It had no case like this one, so this counts as unchecked.", "On 14 measured vertical detachment energies (two thirds of them of metal halides' closed-shell anions), ωB97M-V is off by a mean of 0.13 eV (2.7%), but that is too few to judge. It gave no value for 1 more. Its mean signed error is -2.0%, and its largest is 0.22 eV. Its differences between related molecules are 17% off, and 5 of the 5 that are clearly not zero have the right sign. The other methods' mean errors are PBE0-D3(BJ) 11.1% on 14, r²SCAN-D4 15.0% on 14, B2GP-PLYP-D3(BJ) 5.4% on 14, CCSD(T) 1.2% on 14.", "On 16 measured thresholds of dissociative ionisation (of halomethanes, three hydrides and three carbonyls), ωB97M-V is off by a mean of 0.25 eV (2.1%), which passes the limit of 3% that was set beforehand, as do its trends. It had no case like this one, so this counts as unchecked.", "Vertical affinities and the other thresholds have no check of their own."], "check_of_the_search": "120 of these molecules, of up to 25 atoms, were drawn at random and calculated again from other starts, with twice the search. Of 63 main-group ones, 59 kept their ionisation energies and adiabatic affinity within 0.05 eV (about 0.5% of an ionisation energy), and in 1 a value changed by over 0.2 eV or only one search found the ion. Of 57 with a transition metal, 54 kept their ionisation energies and adiabatic affinity within 0.05 eV (about 0.5% of an ionisation energy), and in none a value changed by over 0.2 eV or only one search found the ion.", "check_in_a_second_code": "Psi4 1.11 repeated ωB97M-V's single points for 56 small molecules drawn at random, from its own first guess and with no search for the electronic state. Of 99 adiabatic ionisation energies and affinities, 88 agree within 0.02 eV (about 0.2% of an ionisation energy, or 1% of an affinity), and 9 differ by over 0.1 eV. In 8 of those Psi4's total energies are the higher, as they would be if it stopped in a higher state. The median difference is 0.3 meV. ", "doubts": ["Some of these results are doubtful; see the notes after them."], "ionisation": {"vertical_ionisation_energy": {"eV": {"ωB97M-V": 6.54, "PBE0-D3(BJ)": 6.58, "r²SCAN-D4": 6.65, "B2GP-PLYP-D3(BJ)": 6.5, "CCSD(T)": 6.52}, "agreement": "They agree on its sign, and span 0.15 eV (2% of ωB97M-V's).", "of_which_eV": {"spin–orbit": -0.07}}, "adiabatic_ionisation_energy": {"eV": {"ωB97M-V": 6.4, "PBE0-D3(BJ)": 6.44, "r²SCAN-D4": 6.6, "B2GP-PLYP-D3(BJ)": 6.35, "CCSD(T)": 6.43}, "agreement": "They agree on its sign, and span 0.25 eV (4% of ωB97M-V's).", "of_which_eV": {"zero-point": 0.02, "spin–orbit": 0.0}}, "the_ion's_relaxation_from_the_neutral's_structure_in_ωB97M-V_eV": -0.23, "the_orbital_that_is_emptied_in_ωB97M-V": {"percent_on": {"Ir 5d": 50, "C 2p": 45, "beyond the free atoms' filled and partly filled shells": 5}, "rms_radius_Å": 1.8, "without_that_electron_it_is_a": "doublet"}}, "attachment": {"vertical_electron_affinity": {"eV": {"ωB97M-V": 0.96, "PBE0-D3(BJ)": 1.02, "r²SCAN-D4": 1.12, "B2GP-PLYP-D3(BJ)": 1.05, "CCSD(T)": 1.15}, "agreement": "They agree on its sign, and span 0.19 eV (20% of ωB97M-V's).", "of_which_eV": {"spin–orbit": -0.06}}, "adiabatic_electron_affinity": {"eV": {"ωB97M-V": 1.08, "PBE0-D3(BJ)": 1.11, "r²SCAN-D4": 1.21, "B2GP-PLYP-D3(BJ)": 1.13, "CCSD(T)": 1.26}, "agreement": "They agree on its sign, and span 0.18 eV (17% of ωB97M-V's).", "of_which_eV": {"zero-point": 0.02, "spin–orbit": -0.08}}, "anion's_vertical_detachment_energy": {"eV": {"ωB97M-V": 1.08, "PBE0-D3(BJ)": 1.2, "r²SCAN-D4": 1.48, "B2GP-PLYP-D3(BJ)": 1.25, "CCSD(T)": 1.36}, "agreement": "They agree on its sign, and span 0.40 eV (37% of ωB97M-V's).", "of_which_eV": {"spin–orbit": -0.17}}, "the_ion's_relaxation_from_the_neutral's_structure_in_ωB97M-V_eV": -0.12, "the_extra_electron's_orbital_in_the_relaxed_anion_in_ωB97M-V": {"percent_on": {"Ir 6s": 77, "beyond the free atoms' filled and partly filled shells": 16}, "rms_radius_Å": 2.1, "without_that_electron_it_is_a": "triplet"}}, "breaking": {"a_threshold_is": "The least energy that an electron has to bring, for two parts at rest in their lowest forms. An ion can appear later than that, since no barrier or rate of breaking is calculated, and attachment happens only at the molecule's resonances, which aren't calculated either. A negative threshold means that the step gives out energy. To break a bond into neutrals or an ion pair, an electron usually has to excite the molecule first, which can take several eV more than the energy given. Only the breaks that are listed were calculated, and another, such as one within a ligand or the loss of H2 or HX, may need less.", "breaks": [{"parts": [{"species": "Ir", "name": "iridium atom", "spins": {"Ir": "quartet", "Ir⁺": "quintet", "Ir⁻": "triplet"}, "in_ωB97M-V_eV": {"adiabatic ionisation energy": 8.86, "adiabatic electron affinity": 1.39}}, {"species": "Cp", "name": "cyclopentadienyl radical", "spins": {"Cp": "doublet", "Cp⁺": "triplet", "Cp⁻": "singlet"}, "in_ωB97M-V_eV": {"adiabatic ionisation energy": 8.32, "adiabatic electron affinity": 1.78}}], "thresholds": [{"bond dissociation energy at 0 K": "IrCp → Ir + Cp", "eV": {"ωB97M-V": 2.9, "PBE0-D3(BJ)": 2.91, "r²SCAN-D4": 3.04, "B2GP-PLYP-D3(BJ)": 3.08, "CCSD(T)": 3.03}, "agreement": "They agree on its sign, and span 0.18 eV (6% of ωB97M-V's).", "of_which_eV": {"zero-point": -0.12, "spin–orbit": -0.36}}, {"dissociative ionisation": "e⁻ + IrCp → Ir⁺ + Cp + 2 e⁻", "eV": {"ωB97M-V": 11.77, "PBE0-D3(BJ)": 11.77, "r²SCAN-D4": 11.88, "B2GP-PLYP-D3(BJ)": 11.89, "CCSD(T)": 11.7}, "agreement": "They agree on its sign, and span 0.19 eV (2% of ωB97M-V's).", "of_which_eV": {"zero-point": -0.12, "spin–orbit": -0.3}, "dissociation_energy_of_IrCp⁺_into_these_in_ωB97M-V_eV": 5.37}, {"dissociative ionisation": "e⁻ + IrCp → Ir + Cp⁺ + 2 e⁻", "eV": {"ωB97M-V": 11.22, "PBE0-D3(BJ)": 11.15, "r²SCAN-D4": 11.24, "B2GP-PLYP-D3(BJ)": 11.27, "CCSD(T)": 11.42}, "agreement": "They agree on its sign, and span 0.27 eV (2% of ωB97M-V's).", "of_which_eV": {"zero-point": -0.04, "spin–orbit": -0.36}, "dissociation_energy_of_IrCp⁺_into_these_in_ωB97M-V_eV": 4.82}, {"dissociative attachment": "e⁻ + IrCp → Ir⁻ + Cp", "eV": {"ωB97M-V": 1.51, "PBE0-D3(BJ)": 1.5, "r²SCAN-D4": 1.45, "B2GP-PLYP-D3(BJ)": 1.58, "CCSD(T)": 1.37}, "agreement": "They agree on its sign, and span 0.21 eV (14% of ωB97M-V's).", "of_which_eV": {"zero-point": -0.12, "spin–orbit": -0.13}, "dissociation_energy_of_IrCp⁻_into_these_in_ωB97M-V_eV": 2.59}, {"dissociative attachment": "e⁻ + IrCp → Ir + Cp⁻", "eV": {"ωB97M-V": 1.12, "PBE0-D3(BJ)": 1.18, "r²SCAN-D4": 1.35, "B2GP-PLYP-D3(BJ)": 1.25, "CCSD(T)": 1.22}, "agreement": "They agree on its sign, and span 0.23 eV (21% of ωB97M-V's).", "of_which_eV": {"zero-point": -0.11, "spin–orbit": -0.36}, "dissociation_energy_of_IrCp⁻_into_these_in_ωB97M-V_eV": 2.2}, {"ion pair": "e⁻ + IrCp → Ir⁻ + Cp⁺ + e⁻", "eV": {"ωB97M-V": 9.83, "PBE0-D3(BJ)": 9.74, "r²SCAN-D4": 9.65, "B2GP-PLYP-D3(BJ)": 9.77, "CCSD(T)": 9.77}, "agreement": "They agree on its sign, and span 0.18 eV (2% of ωB97M-V's).", "of_which_eV": {"zero-point": -0.04, "spin–orbit": -0.13}}]}], "notes": ["In ωB97M-V the lowest dissociative ionisation here is e⁻ + IrCp → Ir + Cp⁺ + 2 e⁻, at 11.22 eV. It's the lowest in the other methods too.", "In ωB97M-V the lowest dissociative attachment here is e⁻ + IrCp → Ir + Cp⁻, at 1.12 eV. It's the lowest in the other methods too."]}, "structures": [{"species": "IrCp", "spin": "triplet", "⟨S²⟩_in_ωB97M-V": 2.02, "spins_relaxed": ["singlet", "triplet"], "electronic_energies_of_other_low_spins_over_this_one_eV": {"singlet": {"ωB97M-V": 0.26, "PBE0-D3(BJ)": 0.31, "r²SCAN-D4": 0.33, "B2GP-PLYP-D3(BJ)": 0.31, "note": "This is a mixture of spins (⟨S²⟩ is 1.03 in ωB97M-V), so the pure singlet's gap may differ much. It's probably about twice as large."}}, "in_ωB97X-D3(BJ)": {"parts": [{"part": "Ir", "count": 1, "Hirshfeld_charge_e": 0.1, "Hirshfeld_spin": 1.6}, {"part": "Cp", "count": 1, "distances_Å": {"Ir–C": [2.121, 2.121, 2.264, 2.264, 2.33]}, "Hirshfeld_charge_e": -0.1, "Hirshfeld_spin": 0.4}], "zero_point_energy_eV": 2.255, "atoms_Å": "Ir 0.000 0.000 0.000; C -1.280 1.192 1.200; C -0.885 -0.002 1.927; C 0.519 0.104 2.201; C 0.983 1.327 1.644; C -0.110 2.008 1.041; H -2.287 1.460 0.920; H -1.548 -0.776 2.283; H 1.116 -0.617 2.738; H 2.008 1.670 1.650; H -0.070 2.969 0.553"}}, {"species": "IrCp⁺", "spin": "doublet", "⟨S²⟩_in_ωB97M-V": 0.76, "spins_relaxed": ["doublet", "quartet"], "starts_relaxed": {"by the learned potential": 22, "by DFT": 3}, "in_ωB97X-D3(BJ)": {"parts": [{"part": "Ir", "count": 1, "Hirshfeld_charge_e": 0.52, "Hirshfeld_spin": 0.74}, {"part": "Cp", "count": 1, "distances_Å": {"Ir–C": [2.105, 2.106, 2.187, 2.189, 2.189]}, "Hirshfeld_charge_e": 0.48, "Hirshfeld_spin": 0.26}], "zero_point_energy_eV": 2.27, "atoms_Å": "Ir 0.000 0.000 0.000; C -1.405 1.079 1.137; C -1.012 -0.077 1.939; C 0.373 0.013 2.155; C 0.844 1.225 1.491; C -0.277 1.943 0.969; H -2.408 1.277 0.787; H -1.667 -0.873 2.260; H 0.994 -0.702 2.674; H 1.873 1.555 1.460; H -0.261 2.900 0.470"}}, {"species": "IrCp⁻", "spin": "quartet", "⟨S²⟩_in_ωB97M-V": 3.76, "spins_relaxed": ["doublet", "quartet"], "electronic_energies_of_other_low_spins_over_this_one_eV": {"doublet": {"ωB97M-V": 0.59, "PBE0-D3(BJ)": 0.51, "r²SCAN-D4": 0.48, "B2GP-PLYP-D3(BJ)": 0.61}}, "starts_relaxed": {"by the learned potential": 28, "by DFT": 4}, "in_ωB97X-D3(BJ)": {"parts": [{"part": "Ir", "count": 1, "Hirshfeld_charge_e": -0.45, "Hirshfeld_spin": 2.54}, {"part": "Cp", "count": 1, "distances_Å": {"Ir–C": [2.259, 2.259, 2.26, 2.26, 2.26]}, "Hirshfeld_charge_e": -0.55, "Hirshfeld_spin": 0.47}], "zero_point_energy_eV": 2.237, "atoms_Å": "Ir 0.000 0.000 0.000; C -1.437 1.178 1.286; C -1.041 0.008 2.005; C 0.369 0.082 2.228; C 0.845 1.298 1.646; C -0.271 1.975 1.063; H -2.443 1.426 0.982; H -1.696 -0.783 2.341; H 0.967 -0.643 2.760; H 1.865 1.653 1.662; H -0.242 2.931 0.562"}}], "notes_on_the_results": {"doubts": ["CCSD(T) is unsure, since its triples move it by 0.71 eV for e⁻ + IrCp → Ir⁺ + Cp + 2 e⁻.", "The spin–orbit shift, which is only rough for a transition metal's ions, is 0.36 eV for e⁻ + IrCp → Ir + Cp⁺ + 2 e⁻ (and over 0.3 eV for 2 more thresholds).", "The methods disagree on the spin of Ir⁺: the triplet is lower in ωB97M-V, by up to 0.13 eV. The relaxed Ir⁺ is taken as the quintet in every method."]}, "run_times": ["ωB97X-D3(BJ) relaxations of a neutral species, with its vibrations, and its single points in four functionals and with spin–orbit coupling, and its ions at that structure, its Hartree–Fock orbitals and its dipole in small fields, in PySCF (11 atoms): 1,460 s on 8 vCPUs (Intel Xeon).", "CCSD(T) in a quadruple-zeta basis, in PySCF, 6 runs (11 atoms): 1,839 to 4,090 s each on 16 vCPUs (AMD EPYC, Intel Xeon).", "search over the ions' shapes, conformers and spins, with the learned potential OrbMol-v2, 2 runs (10 to 11 atoms): 28 to 35 s each on 4 vCPUs (AMD EPYC).", "ωB97X-D3(BJ) relaxations of a cation, with its vibrations, and its single points in four functionals and with spin–orbit coupling, in PySCF (11 atoms): 1,008 s on 8 vCPUs (AMD EPYC).", "ωB97X-D3(BJ) relaxations of an anion, with its vibrations, and its single points in four functionals and with spin–orbit coupling, in PySCF (11 atoms): 1,280 s on 8 vCPUs (AMD EPYC).", "ωB97X-D3(BJ) relaxations of a neutral species, with its vibrations, and its single points in four functionals and with spin–orbit coupling, and its ions at that structure, its Hartree–Fock orbitals and its dipole in small fields, in PySCF, 2 runs (1 to 10 atoms): 168 to 519 s each on 4 vCPUs (AMD EPYC).", "CCSD(T) in a quadruple-zeta basis, in PySCF, 3 runs (1 atoms): 50 to 87 s each on 4 vCPUs (AMD EPYC).", "ωB97X-D3(BJ) relaxations of a cation, with its vibrations, and its single points in four functionals and with spin–orbit coupling, in PySCF, 2 runs (1 to 10 atoms): 110 to 537 s each on 4 vCPUs (AMD EPYC).", "ωB97X-D3(BJ) relaxations of an anion, with its vibrations, and its single points in four functionals and with spin–orbit coupling, in PySCF, 2 runs (1 to 10 atoms): 156 to 441 s each on 4 vCPUs (AMD EPYC, Intel Xeon).", "CCSD(T) in a quadruple-zeta basis, in PySCF, 3 runs (10 atoms): 145 to 487 s each on 8 vCPUs (AMD EPYC, Intel Xeon)."]}